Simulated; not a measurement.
{"formula": "NaTmGeO4", "space_group": "Pnma", "property": "electric field gradients and quadrupole couplings", "method": {"name": "r²SCAN", "program": "our DFT code", "known_error": "In our tests on 74 crystals, 83 quadrupole couplings of various elements lay typically 10% from the measured ones, and within 25% four times in five, though small ones can be far off."}, "notes": ["The gradients are for atoms at rest. Vzz is the tensor's principal value of largest size. A coupling is the size of eQVzz/h, for the isotope's tabulated quadrupole moment Q (Stone, IAEA, INDC(NDS)-0833, 2021). A site's number counts its element's sites in the structure's order.", "Any hyperfine field from the 4f moments of Tm is left out.", "The remaining notes are on the crystal's structure and ground state.", "Tm is calculated as trivalent, with its 4f electrons held in the core, so their moment and levels are left out. Its PAW file is pslibrary's, regenerated with an added f projector that was set by agreement with VASP.", "Tm's empty 4f level may really lie below the conduction band, and narrow the gap.", "The gap in r²SCAN is usually too narrow, unless a real 4f level lies inside it."], "caution": "Some of these results are doubtful; see the notes after them.", "values": {"sites": {"Na": {"Vzz_1e21_V_per_m2": 1.32, "asymmetry": 0.53, "Vzz_axis": "at 82° to its shortest bond (to O)", "isotope": "23Na", "quadrupole_coupling_size_MHz": 3.31, "highest_NQR_line_MHz": 1.73}, "Tm": {"Vzz_1e21_V_per_m2": null}, "Ge": {"Vzz_1e21_V_per_m2": 6.18, "asymmetry": 0.92, "isotope": "73Ge", "quadrupole_coupling_size_MHz": 29.3, "highest_NQR_line_MHz": 4.53}, "O1": {"Vzz_1e21_V_per_m2": 8.98, "asymmetry": 0.03, "isotope": "17O", "quadrupole_coupling_size_MHz": 5.56, "highest_NQR_line_MHz": 1.67}, "O2": {"Vzz_1e21_V_per_m2": 9.62, "asymmetry": 0.12, "isotope": "17O", "quadrupole_coupling_size_MHz": 5.95, "highest_NQR_line_MHz": 1.78}, "O3": {"Vzz_1e21_V_per_m2": 7.45, "asymmetry": 0.08, "isotope": "17O", "quadrupole_coupling_size_MHz": 4.61, "highest_NQR_line_MHz": 1.38}}}, "structure": {"cell": {"a": 11.272, "b": 6.344, "c": 5.231}, "sites": [["Na", "4a", 0, 0, 0], ["Tm", "4c", 0.2233, 0.25, 0.4951], ["Ge", "4c", 0.4022, 0.25, 0.0535], ["O", "4c", 0.0468, 0.25, 0.3279], ["O", "4c", 0.3888, 0.25, 0.7248], ["O", "8d", 0.1752, 0.5402, 0.7091]], "relaxed_in": "r²SCAN", "starting_structure": "a calculated one from the Materials Project"}, "ground_state": {"method": "r²SCAN", "program": "our DFT code", "energy_above_hull_meV_per_atom": 0, "magnetic_order_without_4f_moments": "none"}, "notes_on_the_results": {"notes": ["In 10²¹ V/m², Vzz comes out as +16.1 (asymmetry 0.62) at Tm. That isn't given as a value, since the 4f electrons are frozen as a round shell, which leaves out their own gradient.", "Where the asymmetry is near 1, Vzz's sign and axis say little."]}, "run_times": {"this_property": ["Our DFT code, r²SCAN single point with electric field gradients (28 atoms, 108 k-points): 10 s on 16 vCPUs (AMD EPYC)."]}}